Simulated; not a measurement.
{"reaction": "[La(nPr)3]2 → 2 La(nPr)3", "what": "Splitting the dimer of tripropyllanthanum, in the gas", "ligands": {"nPr": "propyl"}, "about": "Each species is calculated as one uncharged molecule in vacuum, in its lowest form found, whatever its form in a real solid, liquid or vapour. Molecules are chosen to fill series, and some have never been made.", "series": ["Splitting the dimer of M(nPr)3, in the gas", "Splitting the dimer of LaZ3, in the gas"], "method": {"program": "The DFT code, in Gaussian basis sets, with all electrons and scalar relativity (X2C).", "structures": "Shapes, conformers and spins were searched with the learned potential OrbMol-v2. The lowest few of each spin were then relaxed in PBE0-D3(BJ), which also gave the harmonic vibrations. That used x2c-TZVPPall on C and H, and the energies' basis on other atoms.", "energies": "Single points on those structures, each with a search for lower electronic states, in x2c-TZVPPall (quadruple zeta from K on) with added diffuse functions, and with no counterpoise correction. Open shells are unrestricted, and so is a singlet where that lowers it. Each species has the spin that is lowest in ωB97M-V, which is the main method. ωB97M(2) is a double hybrid.", "thermal_terms": "An ideal gas at 1 bar, of rigid rotors with PBE0-D3(BJ)'s unscaled harmonic vibrations. The entropy of modes under about 100 cm⁻¹ is damped by Grimme's formula. Only one conformer counts, so entropies and free energies of floppy molecules are rough. All the methods share these terms, and the spin–orbit shift.", "charges_and_bond_orders": "Intrinsic charges and spin populations come from the DFT code's own form of intrinsic atomic orbitals, and bond orders are Wiberg–Mayer indices in similar orbitals.", "spin_orbit_coupling": "Its shift is that of self-consistent two-component PBE0, in a triple-zeta basis with spin–orbit core potentials on heavy atoms. A light degenerate radical has its first-order lowering instead, and a free F, Cl or Br atom has its hydride's shift plus that lowering (an atom's from the DFT code's built-in PBE atom)."}, "check_against_measurements": "This reaction counts as unchecked, as the check had too few cases like it. On 20 measured enthalpies of splitting dimers (halides of Li, Na, K, Al, Ga, In, Sn and Fe, and Al2Me6), ωB97M-V is off by a mean of 5 kJ/mol (3.1%), and passes the marks that were set beforehand.", "check_of_the_search": "Of 139 random reactions that were searched again, with 2.5 times the effort and other random starts, 0 of 263 species and 2 of 32 saddles came out over 4 kJ/mol lower. The largest fall in a barrier was 41 kJ/mol (13%). The reaction enthalpies moved by a mean of 0.1 kJ/mol (0.04%). That leaves out 1 whose repeat hadn't ended.", "products_less_reactants": {"enthalpy_at_298_K_kJ_per_mol": {"ωB97M-V": 188.6, "PBE0-D3(BJ)": 177.5, "r²SCAN-D4": 172.8, "ωB97M(2)": 196.2}, "agreement": "The 4 values agree on its sign. They span 23 kJ/mol, or 12% of ωB97M-V's.", "its_parts_kJ_per_mol": {"ωB97M-V electronic energy": 203.8, "spin–orbit shift": -0.4, "PBE0-D3(BJ) zero-point energy": -13.4, "heating to 298 K": -1.3}, "PBE0-D3(BJ)_entropy_at_298_K_J_per_mol_K": 193, "ωB97M-V_Gibbs_energy_at_1_bar_kJ_per_mol": {"298 K": 131, "500 K": 91, "700 K": 52}, "D3(BJ)_dispersion's_part_of_PBE0's_value_kJ_per_mol": 47.5}, "ceilings_on_the_rate": {"method": "A rough ceiling, as no path was searched: the equilibrium constant, times the rate at which the two products would rejoin if every collision of hard spheres 5 Å across did so, and at most kT/h. A barrier to rejoining, a change of spin or the need to line up makes the real rate lower, perhaps by powers of ten. It's the forward rate alone, in the high-pressure limit, so a small molecule at a reactor's pressure can be far slower, and a surface far faster. The rates aren't checked against measurements, and an error of 10 kJ/mol changes one 8-fold at 300 °C. The methods share their entropies, whose error can be tenfold too, and isn't in the spread.", "200 °C": {"log10_of_the_rate_per_s": {"ωB97M-V": -1.4, "PBE0-D3(BJ)": -0.2, "r²SCAN-D4": 0.3, "ωB97M(2)": -2.3}, "spread_across_methods_in_powers_of_ten": 2.6, "in_ωB97M-V": {"set_by": "the products' parting", "ΔH_kJ_per_mol": 187, "log10_of_the_prefactor_of_exp(−ΔH/RT)_per_s": 19.2}}, "300 °C": {"log10_of_the_rate_per_s": {"ωB97M-V": 2.2, "PBE0-D3(BJ)": 3.2, "r²SCAN-D4": 3.6, "ωB97M(2)": 1.5}, "spread_across_methods_in_powers_of_ten": 2.1, "in_ωB97M-V": {"set_by": "the products' parting", "ΔH_kJ_per_mol": 186, "log10_of_the_prefactor_of_exp(−ΔH/RT)_per_s": 19.1}}, "400 °C": {"log10_of_the_rate_per_s": {"ωB97M-V": 4.7, "PBE0-D3(BJ)": 5.5, "r²SCAN-D4": 5.9, "ωB97M(2)": 4.1}, "spread_across_methods_in_powers_of_ten": 1.8, "in_ωB97M-V": {"set_by": "the products' parting", "ΔH_kJ_per_mol": 185, "log10_of_the_prefactor_of_exp(−ΔH/RT)_per_s": 19.0}}}, "species": [{"species": "[La(nPr)3]2", "name": "tripropyllanthanum dimer", "formula": "C18H42La2", "spin": "singlet", "starts_relaxed": {"by the learned potential": 100, "by DFT, until clearly higher": 4}, "in_PBE0-D3(BJ)": {"bonds_to_the_centre": [{"ligand": "nPr", "count": 1, "binds": "bridging", "distances_Å": {"La–C": [2.652, 2.795]}, "sum_of_those_bonds'_orders": 0.84, "ligand's_intrinsic_charge_e": -0.33}, {"ligand": "nPr", "count": 2, "distances_Å": {"La–C": 2.487}, "bond_order": 0.76, "relaxed_force_constant_N_per_m": 117, "ligand's_intrinsic_charge_e": -0.38}, {"ligand": "nPr", "count": 1, "binds": "bridging", "distances_Å": {"La–C": [2.617, 2.749]}, "sum_of_those_bonds'_orders": 0.84, "ligand's_intrinsic_charge_e": -0.3}, {"ligand": "nPr", "count": 1, "binds": "bridging", "distances_Å": {"La–C": [2.687, 2.709]}, "sum_of_those_bonds'_orders": 0.82, "ligand's_intrinsic_charge_e": -0.3}, {"ligand": "nPr", "count": 1, "binds": "bridging", "distances_Å": {"La–C": [2.659, 2.695]}, "sum_of_those_bonds'_orders": 0.85, "ligand's_intrinsic_charge_e": -0.28}], "angles_degrees": {"C–La–C": [71, 72, 73, 77, 112, 114, 118, 123, 124, 128]}, "distance_between_the_centres_Å": 2.882, "bond_order_between_the_centres": 0.35, "centre's_charge_e": {"intrinsic": 0.95, "Bader": 1.81}, "dipole_moment_D": 0.85, "highest_filled_level_eV": -5.15, "orbital_gap_eV": 4.76, "zero_point_energy_kJ_per_mol": 1441.7, "entropy_at_298_K_J_per_mol_K": 868, "strongest_harmonic_infrared_bands_[cm⁻¹,km/mol]": [[2755, 141], [3036, 347], [3091, 118], [3109, 112], [3117, 126]], "atoms_Å": "La 0.000 0.000 0.000; C 3.423 -1.477 -3.141; C 3.419 -1.146 -1.655; C 2.469 0.000 -1.309; H 4.179 -2.225 -3.390; H 3.633 -0.588 -3.744; H 2.471 -1.897 -3.490; H 3.149 -2.048 -1.096; H 4.452 -0.918 -1.361; H 2.681 0.327 -0.275; H 2.776 0.887 -1.895; C -0.818 2.046 -6.443; C -0.833 0.957 -5.378; C 0.364 0.026 -5.341; H -1.692 2.701 -6.379; H -0.797 1.599 -7.439; H 0.077 2.665 -6.343; H -0.966 1.496 -4.404; H -1.755 0.372 -5.474; H 1.279 0.558 -5.639; H 0.241 -0.822 -6.019; C -0.713 4.251 -0.193; C -0.965 2.841 -0.708; C 0.219 2.192 -1.413; H -1.588 4.667 0.314; H -0.451 4.915 -1.020; H 0.122 4.261 0.512; H -1.832 2.838 -1.374; H -1.310 2.250 0.169; H 1.148 2.463 -0.887; H 0.331 2.657 -2.404; La 0.323 -0.143 -2.861; C 0.862 -4.325 0.230; C 0.573 -2.835 0.108; C 0.210 -2.348 -1.290; H 1.698 -4.601 -0.417; H 1.113 -4.612 1.254; H -0.006 -4.906 -0.087; H 1.465 -2.298 0.479; H -0.230 -2.599 0.829; H 0.993 -2.715 -1.972; H -0.723 -2.833 -1.607; C -4.292 -0.848 -0.590; C -2.796 -0.605 -0.442; C -2.074 -0.176 -1.712; H -4.477 -1.633 -1.326; H -4.754 -1.149 0.354; H -4.790 0.058 -0.941; H -2.346 -1.532 -0.046; H -2.672 0.148 0.358; H -2.269 -0.950 -2.475; H -2.530 0.747 -2.093; C 2.258 0.238 2.779; C 1.076 1.158 2.509; C -0.243 0.409 2.451; H 2.164 -0.209 3.771; H 2.299 -0.596 2.068; H 3.214 0.760 2.724; H 1.283 1.693 1.548; H 1.088 1.981 3.234; H -0.263 -0.405 3.181; H -1.091 1.070 2.665"}}, {"species": "La(nPr)3", "name": "tripropyllanthanum", "formula": "C9H21La", "spin": "singlet", "starts_relaxed": {"by the learned potential": 72, "by DFT, until clearly higher": 3}, "in_PBE0-D3(BJ)": {"bonds_to_the_centre": [{"ligand": "nPr", "count": 3, "distances_Å": {"La–C": 2.472}, "bond_order": 0.8, "relaxed_force_constant_N_per_m": 121, "ligand's_intrinsic_charge_e": -0.34}], "angles_degrees": {"C–La–C": [119]}, "centre's_charge_e": {"intrinsic": 1.01, "Bader": 1.82}, "dipole_moment_D": 1.51, "highest_filled_level_eV": -5.48, "orbital_gap_eV": 4.7, "zero_point_energy_kJ_per_mol": 714.2, "entropy_at_298_K_J_per_mol_K": 530, "strongest_harmonic_infrared_bands_[cm⁻¹,km/mol]": [[466, 122], [2620, 546], [3031, 97], [3047, 94], [3100, 217]], "atoms_Å": "La 0.000 0.000 0.000; C 2.251 2.571 1.104; C 2.516 1.099 0.823; C 1.749 0.172 1.738; H 1.177 2.788 1.116; H 2.636 2.837 2.090; H 2.714 3.226 0.364; H 2.251 0.927 -0.266; H 3.595 0.912 0.799; H 1.547 0.644 2.702; H 2.275 -0.773 1.911; C 2.117 -2.243 -1.836; C 0.727 -1.721 -2.170; C -0.325 -2.150 -1.174; H 2.886 -1.830 -2.491; H 2.136 -3.331 -1.924; H 2.395 -2.006 -0.804; H 0.815 -0.591 -2.228; H 0.479 -1.956 -3.211; H -0.059 -3.098 -0.700; H -1.316 -2.249 -1.630; C -1.920 1.630 -2.566; C -1.252 2.210 -1.328; C -1.820 1.669 -0.036; H -2.962 1.954 -2.612; H -1.932 0.535 -2.537; H -1.423 1.934 -3.489; H -1.239 3.303 -1.387; H -0.145 1.984 -1.427; H -1.754 2.390 0.784; H -2.864 1.368 -0.158"}}], "notes_on_the_results": {"remarks": ["The dimer is bridged by 4 nPr."]}, "run_times": ["search over shapes, conformers and spins, with the learned potential OrbMol-v2, 2 runs (31 to 62 atoms): 492 to 1,272 s each on 4 vCPUs (AMD EPYC, Intel Xeon).", "PBE0-D3(BJ) relaxations and vibrations, in the DFT code (62 atoms): 3,695 s on 32 vCPUs (Intel Xeon).", "single points in four functionals, with PBE0's charges and bond orders, in the DFT code (62 atoms): 1,008 s on 32 vCPUs (Intel Xeon).", "PBE0-D3(BJ) relaxations and vibrations, in the DFT code (31 atoms): 592 s on 16 vCPUs (AMD EPYC).", "single points in four functionals, with PBE0's charges and bond orders, in the DFT code (31 atoms): 170 s on 16 vCPUs (AMD EPYC).", "PBE0 single points without and with spin–orbit coupling, in the DFT code (62 atoms): 78 s on 32 vCPUs (AMD EPYC).", "PBE0 single points without and with spin–orbit coupling, in the DFT code (31 atoms): 41 s on 8 vCPUs (AMD EPYC)."]}